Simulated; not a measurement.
{"formula": "SrCuH2F8", "space_group": "P-1", "property": "refractive index and optical absorption", "method": {"name": "r²SCAN by independent particles, moved to HSE06's gap, without excitons, local fields, phonons or spin–orbit coupling", "program": "dft", "known_error": "We have no test on magnets, and in our tests on 54 other crystals with direct gaps over 1.2 eV, it missed the refractive index measured below the gap by 3% on average."}, "notes": ["The onsets share the error of HSE06's gap. In our tests on 44 magnetic insulators of 3d metals, HSE06 missed the measured gap, mostly an edge of absorption, by 0.7 eV on average, and was usually too wide.", "The remaining notes are on the crystal's structure and ground state.", "r²SCAN can choose the wrong magnetic order, or give one to a crystal that really has none."], "caution": "Some of these results are doubtful; see the notes after them.", "structure": {"cell": {"a": 5.288, "b": 4.855, "c": 5.558, "alpha": 90.41, "beta": 97.69, "gamma": 101.89}, "sites": [["Sr", "1a", 0, 0, 0], ["Cu", "1f", -0.5, 0, 0.5], ["H", "2i", 0.3596, 0.6138, 0.8199], ["F", "2i", 0.4038, 0.2758, 0.2793], ["F", "2i", 0.1894, 0.7921, 0.3971], ["F", "2i", 0.3674, 0.1361, 0.7433], ["F", "2i", 0.1986, 0.572, 0.8942]], "relaxed_in": "r²SCAN", "starting_structure": "a calculated one from the Alexandria database"}, "values": {"refractive_index_at_long_wavelengths": 1.71, "electronic_permittivity": 2.94, "refractive_index_at_589_nm": 1.81, "refractive_index_at_589_nm_by_polarisation": {"at 18° from b": 1.72, "at 18° from c": 1.82, "at 25° from a": 1.89}, "birefringence_at_long_wavelengths": 0.141, "birefringence_at_589_nm": 0.168, "abbe_number": null, "onset_of_direct_absorption_at_1_per_μm_eV": 2.52, "onset_above_band_gap_eV": 0.04, "onset_of_direct_absorption_at_10_per_μm_eV": 3.41, "direct_absorption_at_589_nm_per_μm": 0, "efficiency_of_an_ideal_solar_cell_0.5_μm_thick_by_direct_absorption_percent": 4.5}, "ground_state": {"method": "r²SCAN", "program": "dft", "energy_above_hull_meV_per_atom": 26, "magnetic_order": "antiferromagnetic", "kind_of_order_is_decided_in_this_method": false}, "notes_on_the_results": {"notes": ["Every transition is moved up by 1.61 eV, which makes the least direct gap 2.49 eV, as in HSE06. That is also its band gap, to within 0.02 eV.", "The transition across r²SCAN's least direct gap is forbidden or nearly so: its Kane energy 2|p|²/m is under 0.01 eV. No transition at that point up to 3.0 eV higher has a mean Kane energy of 1 eV.", "Some polarisation reaches 1 per μm at 2.50 eV, but from 2.60 to 3.06 eV none does, and only at 3.17 eV do they all. The first polarisation lies at 34° from c and the last at 25° from b, 72° apart. In between, the strongest absorption falls back to 0.00 per μm, at 2.74 eV.", "Up to 9 eV, the mean ε₂, smoothed by 0.1 eV, has peaks of 4.5 at 3.9 eV, 3.5 at 5.6 eV and 5.2 at 6.2 eV.", "The mean index rises by 0.0827 from 656 to 486 nm, for an Abbe number of 9.8, which doesn't count, since the crystal absorbs at or near those wavelengths.", "Sunlight (AM1.5G) offers 6.5 mA/cm² above the band gap of 2.47 eV, of which a film 500 nm thick on a mirror, with no reflection at its front, absorbs 2.3. With only the radiative loss of a perfect absorber with that gap, a film's efficiency would be 4.5%. That is as uncertain as the absorption near the edge.", "The shift exceeds the gap that it corrects, so the strength of the absorption near the edge is uncertain. Where that absorption is strong, the index is uncertain too, even at long wavelengths. In a magnet one shift for all transitions is crude, and those within an ion's own shell, which colour many such crystals, are missing.", "A weaker band lies below the main absorption, and the onset at 1 per μm may be either's.", "The remaining notes are on the crystal's structure and ground state.", "The magnetic order is undecided, since the lowest states are too close to rank with confidence.", "The gap depends on the order: in r²SCAN and on the same k-points, another state, with a net moment of 1.0 μB per formula unit, has a gap that is 0.07 eV narrower.", "Without a U, the gap in r²SCAN of a compound with moments on an open d shell can be several times too narrow."]}, "run_times": {"this_property": ["HSE06 single point with band energies (24 atoms, 36 k-points, bands at 7 k-points, spin-polarised): 37 s on 16 vCPUs (AMD EPYC).", "r²SCAN single point with independent-particle optics (24 atoms, 144 k-points, 72-point k-mesh for the optics, 161 bands, k·p interpolation between the k-points, spin-polarised): 29 s on 16 vCPUs (AMD EPYC).", "r²SCAN single point with independent-particle optics (24 atoms, 144 k-points, 1 k-point for the optics, 40 empty bands, spin-polarised): 28 s on 16 vCPUs (AMD EPYC).", "Together these used 25 vCPU-minutes."]}}